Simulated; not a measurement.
{"formula": "KPb2InBr6", "space_group": "R3", "property": "Bader charges", "method": {"name": "r²SCAN+rVV10, with Bader's analysis of the density", "program": "our DFT code", "known_error": "In our tests on over 100 crystals, our DFT code's and VASP's mean charges of an element differed by 0.01 e in the median, and by about 0.3 e at most, in perchlorates, where our DFT code's match a calculation with all the electrons."}, "notes": ["A Bader charge is not an oxidation state: in a salt it's usually smaller, and in an alloy it also counts how the atoms share the space.", "Our own script averages the atoms' charges, and gives any maximum of the density on a bond between two like atoms of a non-metal or metalloid to those atoms.", "The values leave out spin–orbit coupling.", "The remaining notes are on the crystal's structure and ground state.", "Without spin–orbit coupling, the gap in r²SCAN+rVV10 of a halide of Tl or Pb is typically about 10% too narrow.", "With spin–orbit coupling a gap in r²SCAN+rVV10 is usually too narrow, so it needn't be nearer the real one than the gap without."], "structure": {"cell": {"a": 8.115, "c": 19.519}, "sites": [["K", "3a", 0, 0, 0], ["Pb", "3a", 0, 0, 0.2189], ["Pb", "3a", 0, 0, 0.7176], ["In", "3a", 0, 0, 0.499], ["Br", "9b", 0.066, 0.3657, 0.2865], ["Br", "9b", 0.0735, 0.7169, 0.7909]], "relaxed_in": "r²SCAN+rVV10", "starting_structure": "a calculated one from the Alexandria database"}, "values": {"mean_charges_e": {"K": 0.86, "Pb": 1.21, "In": 0.75, "Br": -0.67}, "mean_basin_volumes_Å3": {"K": 22.5, "Pb": 25.6, "In": 34.7, "Br": 42.2}}, "ground_state": {"method": "r²SCAN+rVV10", "program": "our DFT code", "energy_above_hull_meV_per_atom": 60, "magnetic_order": "none"}, "notes_on_the_results": {"notes": ["The basins leave out 3% of the cell, where the density is under 0.001 electrons per bohr³."]}, "run_times": {"this_property": ["Our DFT code, r²SCAN+rVV10 single point with Bader charges (10 atoms, 5×5×5 k-mesh): 48 s on 4 vCPUs (Intel Xeon)."]}}